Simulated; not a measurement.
{"formula": "Cu2Ge(PO4)2(OH)2·4H2O", "space_group": "P2_1/c", "property": "orbital make-up of the electronic states", "method": {"name": "r²SCAN+U (U = 3 eV on Cu), with Löwdin's projections of the states", "program": "our DFT code", "known_error": "In our tests on eleven compounds of Cr to Ni, VASP's U, which acts on other orbitals than our DFT code's, gave the d states 1 to 9 points more of the valence edge, in one made the lowest empty state another band's, and moved the d states' centre up by up to 0.4 eV and the anion's p down by up to 0.6 in the five where those were compared, while another choice of orbitals often changes a share by 10 to 60% of itself."}, "notes": ["Our DFT code projects the states on free atoms' orbitals, made orthogonal by Löwdin's method, and our own script averages over energy, so counts and shares are approximate.", "A shell's centre is the mean energy of the middle 80% of its filled states, over all its element's atoms, and its marks are the means around their 10% and 90% points. Its count includes its share of the bonds, so a formally empty shell has one too.", "What a shell has below the lowest energy that is counted, as in the 2s bands of N, O and F, is left out, so its count can be short.", "Energies are from the valence-band top, and states are counted down to −12 eV, or −17 for Ge 4s. A shell may have gaps between its marks, so its centre is a mean and needn't be a level. Weight in a distant band can pull a mark far out, and the centre too.", "The U lowers the filled states of the shell that it acts on and raises the empty ones, so these figures depend on its size.", "The shares of the highest filled and the lowest empty state are means over any states that are degenerate with them. Those within 0.3 eV can differ, since a flatter band nearby can outweigh that state.", "The rest of the states lies in shells that aren't named, such as most elements' outer s, or in no orbital, as between the atoms. Most metals' empty p shells aren't projected on, so their neighbours' counts and shares take in part of that weight.", "The remaining notes are on the crystal's structure and ground state.", "In our tests on ten oxides and oxychlorides of divalent Cu, the gap in r²SCAN with a U missed measured ones by 0.4 eV on average, and was from 1.0 too narrow to 0.4 too wide.", "r²SCAN+U can choose the wrong magnetic order, or give one to a crystal that really has none."], "caution": "The crystal's structure or ground state is in some doubt; see the notes after the results.", "values": {"filled_shells": {"Cu 3d": {"electrons_per_atom": 9.2, "centre_eV": -2.77, "lower_mark_eV": -5.1, "upper_mark_eV": -0.7}, "Ge 4s": {"electrons_per_atom": 0.6, "centre_eV": -9.07, "lower_mark_eV": -10.1, "upper_mark_eV": -5.0}, "Ge 4p": {"electrons_per_atom": 1.0, "centre_eV": -6.0, "lower_mark_eV": -8.6, "upper_mark_eV": -2.9}, "H 1s": {"electrons_per_atom": 0.3, "centre_eV": -6.75, "lower_mark_eV": -7.7, "upper_mark_eV": -4.0}, "P 3p": {"electrons_per_atom": 1.1, "centre_eV": -5.21, "lower_mark_eV": -7.2, "upper_mark_eV": -2.5}, "O 2p": {"electrons_per_atom": 5.0, "centre_eV": -3.33, "lower_mark_eV": -7.2, "upper_mark_eV": -0.7}}, "shares_within_0.3_eV_of_the_valence_band_top_percent": {"O 2p": 68, "Cu 3d": 28, "the rest": 3}, "shares_within_0.3_eV_of_the_conduction_band_bottom_percent": {"Cu 3d": 72, "O 2p": 21, "P 3p": 1, "the rest": 6}, "shares_of_the_highest_filled_state_percent": {"O 2p": 81, "Cu 3d": 16, "the rest": 3}, "shares_of_the_lowest_empty_state_percent": {"Cu 3d": 73, "O 2p": 19, "P 3p": 1, "the rest": 6}}, "structure": {"cell": {"a": 5.094, "b": 8.428, "c": 13.289, "beta": 111.03}, "sites": [["Cu", "4e", 0.0288, 0.0515, 0.2664], ["Ge", "2a", 0, 0, 0], ["H", "4e", 0.0068, 0.1288, 0.4417], ["H", "4e", 0.2605, 0.7363, 0.8854], ["H", "4e", 0.2979, 0.5814, 0.1287], ["H", "4e", 0.3527, 0.0406, 0.1685], ["H", "4e", 0.4472, 0.7017, 0.8189], ["P", "4e", 0.4003, 0.1743, 0.9018], ["O", "4e", 0.0991, 0.5497, 0.1105], ["O", "4e", 0.1505, 0.0654, 0.1426], ["O", "4e", 0.1995, 0.1687, 0.9659], ["O", "4e", 0.255, 0.6961, 0.8158], ["O", "4e", 0.2953, 0.6498, 0.5167], ["O", "4e", 0.3336, 0.0451, 0.8158], ["O", "4e", 0.382, 0.1584, 0.3549]], "relaxed_in": "r²SCAN+U (U = 3 eV on Cu)", "starting_structure": "a calculated one from the Materials Project"}, "ground_state": {"method": "r²SCAN+U", "program": "our DFT code", "energy_above_hull_meV_per_atom": 0, "magnetic_order": "antiferromagnetic", "kind_of_order_is_decided_in_this_method": false}, "notes_on_the_results": {"notes": ["The remaining notes are on the crystal's structure and ground state.", "The magnetic order is undecided, since the lowest states are too close to rank with confidence.", "The gap depends on the order: in r²SCAN+U and on the same k-points, another state, with a net moment of 1.0 μB per formula unit, has a gap that is 0.10 eV narrower.", "The electrons with a U may settle in several states, and this is the lowest that a search found in this cell."]}, "run_times": {"this_property": ["Our DFT code, r²SCAN+U single point with density of states (58 atoms, 45 k-points, 385-point k-mesh for the density of states, spin-polarised): 12 min on 16 vCPUs (AMD EPYC)."]}}